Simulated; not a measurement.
{"formula": "BaGe6N8", "space_group": "Imm2", "property": "electronic permittivity and Born charges", "method": {"name": "HSE06 perturbation theory, with the ions held, on the structure from r²SCAN", "program": "dft", "known_error": "In our tests of HSE06 on 19 crystals without moments, the electronic permittivity was typically 2% from the measured one, and at worst 35% too low."}, "notes": ["The indices and the reflectance, at normal incidence, hold well below the gap and above the vibrations, and the polarisability is by Clausius and Mossotti's relation. A single permittivity is a mean over directions, and the single index and the reflectance follow from the mean electronic permittivity. The principal indices are listed lowest first, and the birefringence is their spread.", "Tensors have x along a and y in the plane of a and b, and a Born tensor is that of the atom at its site's listed position, with a row for each direction of the field. An element's sites are numbered in the structure's order.", "The structure's stability wasn't tested in HSE06.", "The remaining notes are on the crystal's structure and ground state.", "The gap in r²SCAN is typically 20 to 30% too narrow, by our tests."], "structure": {"cell": {"a": 8.325, "b": 9.773, "c": 5.105}, "sites": [["Ba", "2a", 0, 0, 0], ["Ge", "4d", 0, 0.3748, 0.4695], ["Ge", "8e", 0.2038, 0.3406, 0.9787], ["N", "4c", 0.2018, 0, 0.5572], ["N", "4d", 0, 0.3113, 0.1279], ["N", "8e", 0.185, 0.3061, 0.622]], "relaxed_in": "r²SCAN", "starting_structure": "a guess, made by putting other elements into another crystal's structure, and relaxing or resizing it with learned potentials"}, "values": {"electronic_permittivity": 4.87, "refractive_index": 2.21, "principal_refractive_indices": [2.18, 2.207, 2.235], "birefringence": 0.055, "reflectance_below_the_gap": 0.142, "electronic_polarisability_Å3_per_formula_unit": 27.9, "electronic_permittivity_tensor": [[4.75, 0, 0], [0, 5.0, 0], [0, 0, 4.87]], "born_charges_e": [{"site": "Ba", "mean": 2.84, "tensor": [[3.07, 0, 0], [0, 2.65, 0], [0, 0, 2.81]]}, {"site": "Ge1", "mean": 2.68, "tensor": [[2.96, 0, 0], [0, 2.43, -0.31], [0, -0.24, 2.66]]}, {"site": "Ge2", "mean": 3.27, "tensor": [[3.03, -0.36, -0.01], [-0.13, 3.5, 0.14], [-0.14, -0.07, 3.29]]}, {"site": "N1", "mean": -2.49, "tensor": [[-2.07, 0, 0.15], [0, -3.29, 0], [0.04, 0, -2.12]]}, {"site": "N2", "mean": -2.69, "tensor": [[-3.21, 0, 0], [0, -2.1, -0.35], [0, -0.32, -2.76]]}, {"site": "N3", "mean": -2.73, "tensor": [[-2.63, 0.9, -0.13], [0.87, -2.68, -0.38], [-0.24, -0.19, -2.89]]}]}, "ground_state": {"method": "r²SCAN", "program": "dft", "energy_above_hull_meV_per_atom": 0, "magnetic_order": "none"}, "run_times": {"this_property": ["HSE06 single point (15 atoms, 16 k-points): 13 s on 16 vCPUs (AMD EPYC).", "HSE06 DFPT permittivity and Born charges with their ground state (15 atoms, 16 k-points, further k-points of its own for the field's response): 89 s on 16 vCPUs (AMD EPYC).", "Together these used 27 vCPU-minutes."]}}